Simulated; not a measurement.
{"formula": "NaCdIn2(PO4)3", "space_group": "C2/c", "property": "lattice thermal conductivity", "of": {"temperature_K": 300}, "method": {"name": "harmonic phonons by finite displacements in r²SCAN", "program": "Our DFT code for the forces and phonopy 4.13 for the interpolation, with our own scripts for the force constants and sums", "known_error": "In our tests of r²SCAN, 11 of 136 crystals with a measured structure had an imaginary mode, and in 7 crystals whose lowest mode was at 20i to 73i cm⁻¹, VASP's lay within 9 cm⁻¹ of it."}, "notes": ["The remaining notes are on the crystal's structure and ground state.", "The gap in r²SCAN is typically 20 to 30% too narrow, by our tests."], "caution": "Some of these results are doubtful; see the notes after them.", "values": {"conductivity_W_per_m_K": null}, "structure": {"cell": {"a": 12.568, "b": 12.994, "c": 6.599, "beta": 115.32}, "sites": [["Na", "4a", 0, 0, 0], ["Cd", "4e", 0, 0.2378, 0.25], ["In", "8f", 0.2199, 0.3499, 0.131], ["P", "4e", 0, 0.7873, 0.25], ["P", "8f", 0.2443, 0.3901, 0.6364], ["O", "8f", 0.0471, 0.282, 0.9606], ["O", "8f", 0.0932, 0.1401, 0.7351], ["O", "8f", 0.1257, 0.1009, 0.3151], ["O", "8f", 0.1732, 0.3373, 0.4064], ["O", "8f", 0.1914, 0.4943, 0.6458], ["O", "8f", 0.2298, 0.3192, 0.8151]], "relaxed_in": "r²SCAN", "starting_structure": "a measured one from the Crystallography Open Database"}, "ground_state": {"method": "r²SCAN", "program": "our DFT code", "energy_above_hull_meV_per_atom": 0, "magnetic_order": "none"}, "notes_on_the_results": {"notes": ["No conductivity was calculated, since the Boltzmann equation needs every phonon to be real.", "There are imaginary modes at 3 of the 6 wavevectors that were calculated. The lowest calculated mode is 35i cm⁻¹ at Γ. It has 90% of its kinetic energy on Na. Na moves furthest. So the crystal would distort at 0 K, unless zero-point motion prevents it. Heat can make such a structure stable, which harmonic phonons can't show."]}, "run_times": {"this_property": ["Our DFT code, r²SCAN single point (38 atoms, 24 k-points): 47 s on 4 vCPUs (Intel Xeon).", "Our DFT code, r²SCAN single point, 268 runs: from 7 s (38 atoms, 24 k-points) to 92 s (76 atoms, 12 k-points) on 16 vCPUs, summing to 2.5 h.", "Our DFT code, r²SCAN DFPT permittivity and Born charges with their ground state (38 atoms, 24 k-points, further k-points of its own for the field's response): 76 s on 16 vCPUs (Intel Xeon).", "phonopy, phonon spectrum and thermal properties from given force constants (38 atoms): 39 s on 4 vCPUs (Intel Xeon).", "phonopy, phonon density of states from given force constants (38 atoms): 9 s on 4 vCPUs (Intel Xeon).", "Together these used 40 vCPU-hours."]}}